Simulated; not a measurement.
{"material": "P6₃/mmc PtSn(10-11) on Pnnm Ti₂Se(010)", "family": "joints between two conductors", "design": {"substrate": "Ti2Se", "film": "PtSn", "fit": 1}, "method": "One abrupt interface between two stoichiometric slabs in vacuum, at 0 K, with the film strained to the substrate. Indices are on the axes of each space group's standard setting. Each crystal was relaxed beforehand in r²SCAN+rVV10 in VASP. The learned potential PET-MAD ranked its faces and endings, and with D3 chose the arrangement, and but for magnetic metals and some other magnets set the film's thinning and inner displacements and each slab's far face, which DFT holds as they are. r²SCAN+rVV10 in our DFT code (PAW, 480 eV, dipole correction) relaxed up to 6 Å on each side of the interface, and the same atoms of each slab alone, for up to three pairs of endings. The values are those of the pair with the highest work of separation less the cost of its two cuts, which is the potential's less what the bare slabs gain in DFT.", "check_against_measurements": {"summary": "The works were compared with published values for 30 pairs. The 6 pairs of solid elements, whose values rest on estimated surface energies, were 0.27 J/m² off (root mean square), but the 24 of a metal on a carbide, nitride or boride, mostly measured as liquid drops and then raised by 28% (the median by which the solid metals' calculated surface energies exceed their liquids' measured surface tensions), were 1.3 J/m² too high on average, and their differences hardly beat predicting none (1.15 against 1.26 J/m²). The work functions of 41 faces, nearly all of elements, were 0.31 eV off, and 0.11 eV too low on average. Works between other compounds, and the distance, are unchecked. About a fifth of the library was added after this comparison: most of its magnets, ordered alloys and semimetals, every crystal of over 24 atoms, and those with Pr, Nd or a noble gas.", "properties": {"work of separation": {"bar": "missed, with an error in a change of 1.18 J/m², against a bar of 0.45 and 1.44 for predicting no change", "least_change_taken_as_resolved": "1.45 J/m²"}, "contact potential": {"bar": "missed, with an error in a change of 0.41 eV, against a bar of 0.30 and 0.82 for predicting no change", "least_change_taken_as_resolved": "0.45 eV"}}}, "warnings": ["Only those faces of Ti₂Se that have small cells were tried, so it may have one of lower energy.", "Nothing tests how far the two crystals would react in time, or whether this interface could be grown. Other faces, endings or oxygen contents can give very different values."], "substrate": {"formula": "Ti2Se", "space_group": "Pnnm", "lattice_lengths_A": [11.706, 14.487, 3.431], "face": "(010)", "cells_in_the_ending": 1, "outer_planes_before_relaxing": "TiSe, Ti at 0.5 Å, Ti at 0.8 Å, TiSe at 1.3 Å", "on_the_relaxed_bare_face": "each element's outermost atom lies at a depth of 0.0 Å for Se and 0.2 Å for Ti", "bare_work_function_eV": 3.73}, "film": {"formula": "PtSn", "space_group": "P6_3/mmc", "lattice_lengths_A": [4.128, 4.128, 5.466], "face": "(10-11)", "cells_in_the_ending": 1, "outer_planes_before_relaxing": "Pt, PtSn at 1.4 Å, Sn at 1.7 Å, Pt at 3.0 Å", "on_the_relaxed_bare_face": "each element's outermost atom lies at a depth of 0.0 Å for Pt and 0.8 Å for Sn", "note": "The lattice lengths are the unstrained crystal's, and the bare levels the strained film's.", "bare_work_function_eV": 4.89}, "fit": "3 cells of PtSn(10-11) on 2 of Ti₂Se(010), with [11-2-3] along [001], in 80.3 Å² and 120 atoms; the film is strained by +1.1% and −1.7% in the plane and +0.6% along its normal", "values": {"work_of_separation_J_per_m2": 2.84, "shortest_distance_across_A": 2.49, "contact_potential_eV": 1.16}, "standard_errors": {}, "definitions": {"work_of_separation_J_per_m2": "The energy to part the interface into two relaxed slabs, with the film still strained.", "shortest_distance_across_A": "The shortest distance between an atom of the substrate and one of the film.", "contact_potential_eV": "The film's work function less the substrate's, on the bare faces that join."}, "search": ["the learned potential PET-MAD, with D3's dispersion, relaxed 96 placings of 6 pairs of endings, and has a work of separation of 3.02 J/m² for this one", "Ti₂Se ends, before relaxing and in one cell of its face, in TiSe, Ti at 0.5 Å, Ti at 0.8 Å, TiSe at 1.3 Å", "PtSn ends, before relaxing and in one cell of its face, in Pt, PtSn at 1.4 Å, Sn at 1.7 Å, Pt at 3.0 Å"], "other_endings": ["in the same DFT with PtSn ending in PtSn, Sn at 0.5 Å, Pt at 1.7 Å, PtSn at 3.1 Å, which ranks 0.50 J/m² behind: contact potential +0.83 eV and work of separation 2.35 J/m², with a bare work function of 4.56 eV for PtSn and Pt–Ti nearest across (its joined cell's furthest atom, of Pt, moved 0.69 Å)", "in the same DFT with Ti₂Se ending in Se, Ti at 0.6 Å, Ti₂Se at 1.0 Å, Ti at 1.9 Å, which ranks 0.66 J/m² behind: contact potential +0.85 eV and work of separation 2.19 J/m², with a bare work function of 4.04 eV for Ti₂Se and Pt–Ti nearest across (its joined cell's furthest atom, of Pt, moved 2.33 Å; less sure, for a rearranged joined cell)"], "bonding": "shortest distance across 2.49 Å (Pt–Ti, the film's atom first); contacts within 1.17 times their covalent radii and 0.7 Å of both atoms' shortest: Pt–Ti 18.7 per nm² at 2.49–2.99 Å, Pt–Se 3.7 per nm² at 2.51–2.93 Å, Sn–Ti 7.5 per nm² at 2.83–3.44 Å", "structure": {"cell_A": [[-6.862, 0.0, 0.0], [-3.431, -11.706, 0.0], [0.0, 0.0, 40.32]], "symbols": "Se Ti Se Ti Ti Ti Ti Ti Ti Se Ti Se Ti Se Ti Ti Se Ti Se Ti Se Ti Ti Ti Ti Ti Ti Se Ti Se Ti Se Ti Ti Se Ti Se Ti Se Ti Ti Ti Ti Ti Ti Se Ti Se Ti Se Ti Ti Se Ti Se Ti Se Ti Ti Ti Ti Ti Ti Se Ti Se Ti Se Ti Ti Se Ti Sn Pt Sn Pt Sn Pt Sn Pt Sn Pt Sn Pt Sn Pt Sn Pt Sn Pt Sn Pt Sn Pt Sn Pt Sn Pt Sn Pt Sn Pt Sn Pt Sn Pt Sn Pt Sn Pt Sn Pt Sn Pt Sn Pt Sn Pt Sn Pt", "substrate_atoms": 72, "positions_from_the_learned_potential_A": [[-6.86, -2.12, 7.45], [-6.86, -11.46, 8.36], [-6.86, -8.79, 8.32], [-5.15, -6.79, 8.52], [-6.86, -4.45, 8.57], [-5.15, -1.72, 9.36], [-5.15, -9.99, 9.93], [-6.86, -7.21, 10.65], [-5.15, -4.87, 10.66], [-6.86, -3.01, 10.87], [-6.86, -0.34, 11.18], [-6.86, -9.51, 11.8], [-5.15, -2.23, 12.57], [-5.15, -6.64, 12.57], [-6.86, -4.78, 13.03], [-5.15, -10.63, 13.37], [-6.86, -0.79, 13.84], [-6.86, -8.06, 13.85], [-5.15, -3.66, 14.65], [-5.15, -6.2, 15.25], [-5.15, -8.84, 15.58], [-6.86, -10.7, 15.72], [-5.15, -1.34, 15.75], [-6.85, -4.16, 16.5], [-6.85, -7.55, 17.11], [-5.15, -10.38, 17.88], [-6.84, -1.01, 17.92], [-5.17, -2.87, 18.03], [-5.13, -5.53, 18.31], [-5.09, -8.09, 19.04], [-6.87, -3.53, 19.84], [-6.92, -10.87, 19.72], [-5.05, -1.19, 20.4], [-6.76, -6.69, 20.25], [-5.05, -4.99, 20.95], [-5.51, -9.26, 21.38], [-3.43, -2.12, 7.45], [-3.43, -11.46, 8.36], [-3.43, -8.79, 8.32], [-8.58, -6.79, 8.52], [-3.43, -4.45, 8.57], [-1.72, -1.72, 9.36], [-8.58, -9.99, 9.93], [-3.43, -7.21, 10.65], [-1.71, -4.87, 10.66], [-3.43, -3.01, 10.87], [-3.43, -0.34, 11.18], [-3.43, -9.51, 11.8], [-1.72, -2.23, 12.57], [-8.58, -6.64, 12.57], [-3.43, -4.78, 13.03], [-8.58, -10.63, 13.37], [-3.43, -0.79, 13.84], [-3.43, -8.06, 13.85], [-1.72, -3.66, 14.65], [-8.58, -6.2, 15.25], [-8.58, -8.84, 15.58], [-3.43, -10.7, 15.72], [-1.72, -1.34, 15.75], [-3.43, -4.17, 16.52], [-3.42, -7.56, 17.1], [-8.64, -10.38, 17.88], [-3.45, -1.01, 17.92], [-1.69, -2.85, 17.98], [-1.72, -5.5, 18.29], [-8.58, -8.05, 18.98], [-3.42, -3.59, 19.67], [-3.44, -10.99, 19.8], [-1.74, -1.09, 20.13], [-3.37, -6.93, 20.59], [-1.72, -5.1, 20.88], [-8.71, -10.17, 21.53], [-8.41, -9.96, 32.87], [-3.84, -8.53, 32.5], [-4.88, -10.96, 32.38], [-8.32, -7.81, 31.18], [-3.84, -8.57, 29.88], [-5.03, -11.05, 29.6], [-7.35, -9.63, 29.37], [-9.68, -10.38, 28.12], [-5.14, -11.12, 26.89], [-7.47, -9.7, 26.65], [-2.91, -8.29, 26.33], [-5.16, -9.03, 25.15], [-7.49, -9.89, 24.03], [-3.46, -8.41, 22.79], [-4.28, -10.94, 23.42], [-7.71, -7.88, 22.28], [-3.83, -2.16, 32.87], [-6.13, -0.73, 32.5], [-7.17, -3.15, 32.38], [-3.75, -0.0, 31.18], [-6.12, -0.76, 29.88], [-7.32, -3.25, 29.6], [-2.78, -1.82, 29.37], [-5.11, -2.58, 28.12], [-7.45, -3.35, 26.9], [-2.89, -1.89, 26.69], [-5.22, -0.48, 26.32], [-0.66, -1.28, 25.17], [-3.22, -1.99, 24.09], [-5.41, -0.5, 23.44], [-6.55, -2.91, 23.17], [-3.04, -0.08, 22.17], [-2.69, -6.06, 32.87], [-4.99, -4.63, 32.5], [-6.02, -7.06, 32.38], [-2.6, -3.91, 31.18], [-4.98, -4.66, 29.88], [-6.18, -7.15, 29.6], [-8.5, -5.73, 29.37], [-3.96, -6.48, 28.12], [-6.28, -7.18, 26.84], [-1.77, -5.83, 26.62], [-4.12, -4.4, 26.33], [-6.55, -5.03, 24.99], [-2.08, -6.01, 23.93], [-4.21, -4.44, 23.64], [-5.53, -6.91, 23.43], [-2.12, -2.86, 21.91]], "relaxed_positions_A": [[-6.86, -2.12, 7.45], [-6.86, -11.46, 8.36], [-6.86, -8.79, 8.32], [-5.15, -6.79, 8.52], [-6.86, -4.45, 8.57], [-5.15, -1.72, 9.36], [-5.15, -9.99, 9.93], [-6.86, -7.21, 10.65], [-5.15, -4.87, 10.66], [-6.86, -3.01, 10.87], [-6.86, -0.34, 11.18], [-6.86, -9.51, 11.8], [-5.15, -2.23, 12.57], [-5.15, -6.64, 12.57], [-6.86, -4.78, 13.03], [-5.15, -10.63, 13.37], [-6.86, -0.79, 13.84], [-6.86, -8.06, 13.85], [-5.15, -3.66, 14.65], [-5.15, -6.2, 15.25], [-5.15, -8.84, 15.58], [-6.86, -10.7, 15.72], [-5.15, -1.34, 15.75], [-6.87, -4.17, 16.49], [-6.86, -7.56, 17.13], [-5.13, -10.37, 17.88], [-6.85, -1.0, 17.98], [-5.19, -2.89, 18.0], [-5.15, -5.52, 18.33], [-5.1, -8.08, 19.04], [-6.85, -3.48, 19.89], [-6.94, -10.82, 19.68], [-4.99, -1.13, 20.61], [-6.8, -6.72, 20.29], [-5.1, -5.02, 20.98], [-5.36, -9.42, 21.26], [-3.43, -2.12, 7.45], [-3.43, -11.46, 8.36], [-3.43, -8.79, 8.32], [-8.58, -6.79, 8.52], [-3.43, -4.45, 8.57], [-1.72, -1.72, 9.36], [-8.58, -9.99, 9.93], [-3.43, -7.21, 10.65], [-1.71, -4.87, 10.66], [-3.43, -3.01, 10.87], [-3.43, -0.34, 11.18], [-3.43, -9.51, 11.8], [-1.72, -2.23, 12.57], [-8.58, -6.64, 12.57], [-3.43, -4.78, 13.03], [-8.58, -10.63, 13.37], [-3.43, -0.79, 13.84], [-3.43, -8.06, 13.85], [-1.72, -3.66, 14.65], [-8.58, -6.2, 15.25], [-8.58, -8.84, 15.58], [-3.43, -10.7, 15.72], [-1.72, -1.34, 15.75], [-3.44, -4.16, 16.5], [-3.42, -7.57, 17.11], [-8.63, -10.36, 17.85], [-3.47, -1.02, 17.96], [-1.71, -2.86, 18.03], [-1.74, -5.49, 18.31], [-8.6, -8.05, 19.0], [-3.5, -3.52, 19.75], [-3.43, -10.94, 19.87], [-1.77, -1.0, 20.22], [-3.39, -6.89, 20.6], [-1.73, -5.08, 20.89], [-8.57, -10.11, 21.54], [-8.34, -9.96, 32.95], [-3.77, -8.54, 32.58], [-4.81, -10.96, 32.46], [-8.25, -7.81, 31.26], [-3.76, -8.57, 29.95], [-4.96, -11.05, 29.67], [-7.28, -9.63, 29.45], [-9.61, -10.38, 28.2], [-5.07, -11.15, 26.95], [-7.4, -9.71, 26.75], [-2.83, -8.28, 26.38], [-5.08, -9.04, 25.25], [-7.44, -9.88, 24.12], [-3.38, -8.38, 22.81], [-4.16, -10.89, 23.49], [-7.61, -7.87, 22.36], [-3.76, -2.16, 32.95], [-6.06, -0.73, 32.58], [-7.1, -3.16, 32.46], [-3.68, -0.0, 31.26], [-6.05, -0.76, 29.95], [-7.25, -3.25, 29.67], [-2.71, -1.83, 29.45], [-5.04, -2.58, 28.2], [-7.39, -3.36, 26.95], [-2.82, -1.9, 26.77], [-5.17, -0.49, 26.36], [-0.61, -1.3, 25.2], [-3.18, -2.03, 24.15], [-5.34, -0.5, 23.45], [-6.49, -2.9, 23.15], [-2.93, -0.04, 22.32], [-2.62, -6.06, 32.95], [-4.92, -4.63, 32.58], [-5.95, -7.06, 32.46], [-2.53, -3.91, 31.26], [-4.91, -4.67, 29.95], [-6.1, -7.15, 29.67], [-8.42, -5.73, 29.45], [-3.89, -6.48, 28.2], [-6.21, -7.16, 26.89], [-1.7, -5.83, 26.7], [-4.08, -4.41, 26.38], [-6.51, -5.0, 25.0], [-1.99, -6.07, 23.99], [-4.1, -4.49, 23.69], [-5.45, -6.94, 23.52], [-2.1, -2.81, 21.89]], "largest_force_eV_per_A": 0.034}, "run_times": ["structure search with the learned potential PET-MAD and D3 (120 atoms): 466 s on 16 vCPUs (AMD EPYC).", "r²SCAN+rVV10 relaxation of a slab in our DFT code, 7 runs (48 to 120 atoms): 48 to 558 s each on 16 vCPUs (AMD EPYC, Intel Xeon).", "r²SCAN+rVV10 single point of a slab in our DFT code, 3 runs (120 atoms): 192 to 294 s each on 60 vCPUs (AMD EPYC, Intel Xeon).", "r²SCAN+rVV10 single point of a slab in our DFT code, 4 runs (48 to 72 atoms): 62 to 217 s each on 16 vCPUs (AMD EPYC)."]}